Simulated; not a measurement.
{"material": "amorphous SiO₂/largely crystalline HfO₂ with an oxide layer of 50% Ba and 50% In, at 3.6×10¹⁴ cations/cm²", "family": "thinner and thicker dipole layers between amorphous silica and largely crystalline hafnia", "design": {"dopant": "Ba", "codopant": "In", "share": 50, "cations": 4}, "added_cations_1e14_per_cm2": {"Ba": 1.81, "In": 1.81}, "method": "Learned potentials made this structure. NEP89 quenched the two films, and PET-MAD relaxed them, and then, with every mass set to 25 u, melted the middle of the stack at 5000 K, held it at 3200 K for 4.5 ps, cooled it to 1400 K in 9 ps and then to 100 K, and relaxed it. r²SCAN at 500 eV (PAW, Γ point, dipole correction) then relaxed it for up to 12 steps, towards 0.12 eV/Å. Atoms tagged 0 stayed where the potentials put them, and those tagged 2 moved as one body. The undoped stacks' and crystalline oxides' values were calculated beforehand in the DFT code, with the same PAW files. A threshold shift is the vacuum step of a blank, which is the same stack with a layer of HfO₂, less this stack's. The blank's layer has as many cations as this one. What HSE06 adds to the blank is taken from a blank with eight. No cell was tested for whether bonds still join the silica to the hafnia.", "check_against_measurements": "At this dose the method failed its check. With La, Al and Y, mean shifts from the blank were 0.165 V off, where predicting no shift gives 0.166, though the three came out in the measured order. From the stack with no layer, which wasn't the check's zero, they were 0.05 V off. The measured values were interpolated or scaled from other doses, and the other elements and quantities are unchecked at this one. No measured shift was compared for Ba. No measured shift was compared for In.", "limits": "There is no silicon channel, gate metal or fixed charge, and the layer was put at the interface by hand. The potentials have no explicit long-range electrostatics. PET-MAD's energies favour large dipoles more than r²SCAN's do, so it probably exaggerates differences between layers. The slab's free faces can set its gap. The melt's height is fixed by an assumed volume for each oxide, which the added thickness mostly repeats.", "note": "This is one small glass. Its step scatters from glass to glass by 0.6 to 1.2 V, depending on the layer, so only the mean of many is a prediction. A state's shares are as the DFT code divides it among the atoms, and another division would give other shares.", "zero_of_the_shifts": "The blank only adds HfO₂ to HfO₂, which should shift nothing, yet its vacuum step lies 0.21 ± 0.05 V from that of the stack with no layer, for an unknown cause. So the zero of these shifts is unsure by about that much, and those from the blank were mostly more negative than the measured ones.", "threshold_shift_of_all_cells_V": {"mean": -0.468, "standard_error": 0.082, "cells": 128, "mean_from_the_stack_with_no_layer": -0.255}, "r2SCAN": {"vacuum_step_hafnia_less_silica_eV": -0.459, "slab_gap_eV": 3.838, "highest_filled_state_shares": {"O": 0.95, "Si": 0.04, "Hf": 0.0, "Ba": 0.01, "In": 0.0}, "lowest_empty_state_shares": {"O": 0.52, "Si": 0.01, "Hf": 0.26, "Ba": 0.01, "In": 0.2}, "threshold_shift_V": -0.464, "largest_force_left_eV_per_angstrom": 0.16, "dopants": {"Ba": {"effective_coordination_number": 6.59, "oxygen_bond_angstrom": 2.854, "share_of_its_oxygens_on_Si": 0.62, "share_of_its_oxygens_on_Hf": 0.69}, "In": {"effective_coordination_number": 4.49, "oxygen_bond_angstrom": 2.108, "share_of_its_oxygens_on_Si": 0.4, "share_of_its_oxygens_on_Hf": 0.9}}, "Si_O_Si_bridges": 41, "oxygens_on_one_Si": 14, "O_O_bonds": 0}, "structure_from_the_learned_potentials": {"cell_angstrom": [10.5, 10.5, 28.0], "elements": "O O Si Si Si O O O Si O O Si O O Si O Si O Si Si O O O O O Si O Si O O O O Si O Si Si O O Si O O O O Si O O O O O O Si O O Si O O O O O O Si O Si O Si Si O O O Si Si O O O O O O O Hf O O Hf O Hf O Hf Hf O Hf O Hf Hf O O Hf O O O Hf O O O O O O Hf O O Hf O O Hf O O Hf O Hf O Hf O Hf Hf Hf O Hf O Hf O O O Hf O O O O O O O O O Hf O O Hf Ba O In O In Ba O O O", "tags": "111000111001100110111010000111100000001000100111101011110011111010111000221111211121221112211211222122211221112111112111122122111212121122111112111111111", "positions_angstrom": [[4.081, 8.364, 9.65], [9.824, 1.154, 10.033], [0.721, 6.319, 11.014], [5.177, 0.056, 6.86], [10.236, 8.836, 7.246], [8.065, 0.122, 8.559], [5.509, 5.774, 13.883], [1.421, 10.183, 10.421], [7.995, 3.813, 11.482], [1.141, 4.42, 7.64], [4.697, 5.555, 5.679], [0.022, 2.243, 10.983], [1.531, 1.134, 14.733], [2.021, 5.082, 5.275], [1.091, 3.98, 6.073], [1.552, 7.711, 11.263], [4.395, 6.881, 13.487], [6.965, 6.523, 6.823], [9.205, 10.236, 9.613], [6.482, 5.288, 9.348], [0.833, 6.068, 9.379], [5.476, 10.496, 8.423], [7.722, 6.399, 9.174], [4.266, 1.364, 6.461], [8.49, 2.088, 6.83], [3.159, 6.142, 5.805], [2.283, 10.496, 5.489], [4.799, 9.862, 9.779], [1.202, 5.122, 11.954], [1.585, 2.287, 10.354], [5.568, 6.222, 10.239], [9.384, 10.019, 6.45], [2.674, 8.983, 6.003], [4.204, 9.258, 6.581], [2.622, 1.268, 6.473], [8.585, 3.684, 6.486], [8.774, 4.814, 7.667], [2.877, 6.382, 7.392], [2.213, 0.884, 9.688], [6.706, 0.15, 6.254], [2.934, 7.616, 5.121], [1.292, 8.655, 6.835], [1.081, 0.204, 17.091], [8.154, 0.487, 6.981], [1.854, 2.555, 5.895], [8.496, 9.577, 10.877], [3.214, 5.608, 9.689], [8.896, 9.478, 15.68], [7.018, 4.023, 10.199], [9.471, 7.399, 7.053], [8.584, 6.691, 12.461], [7.084, 4.106, 5.896], [7.375, 7.77, 12.293], [2.254, 0.636, 16.102], [5.855, 9.66, 10.998], [4.012, 6.944, 11.94], [10.009, 3.853, 5.64], [5.543, 4.683, 8.043], [0.115, 9.526, 12.685], [9.679, 6.801, 11.306], [7.23, 9.333, 11.834], [9.218, 6.776, 13.976], [1.456, 9.236, 11.775], [2.164, 1.002, 8.033], [4.104, 6.853, 10.325], [2.068, 5.464, 8.456], [0.172, 1.87, 12.55], [3.755, 0.583, 10.139], [8.039, 5.152, 12.428], [8.352, 6.4, 7.685], [6.032, 5.204, 6.569], [10.206, 9.215, 8.826], [9.351, 3.333, 21.234], [1.845, 10.194, 20.615], [5.002, 4.028, 17.723], [6.34, 3.129, 15.439], [4.736, 8.268, 14.288], [1.944, 6.525, 16.923], [3.288, 8.594, 21.064], [7.012, 7.63, 17.665], [7.489, 6.937, 20.255], [9.904, 7.86, 15.495], [9.93, 8.678, 22.879], [5.815, 3.712, 19.836], [1.876, 1.599, 22.54], [3.057, 1.558, 20.877], [10.321, 0.518, 13.976], [4.959, 5.725, 19.985], [6.871, 1.566, 14.067], [4.105, 3.376, 21.03], [8.662, 1.415, 21.03], [0.584, 0.096, 19.002], [1.172, 8.482, 15.169], [6.786, 4.75, 21.775], [5.995, 0.118, 19.905], [3.227, 1.806, 16.639], [9.742, 7.028, 20.993], [7.188, 7.741, 22.805], [5.913, 6.614, 21.854], [0.342, 8.632, 18.72], [9.856, 10.169, 20.739], [1.48, 3.55, 20.741], [1.957, 8.646, 22.694], [6.822, 2.134, 20.654], [2.752, 9.62, 12.599], [0.602, 6.92, 22.454], [1.699, 6.81, 20.755], [3.824, 4.152, 15.414], [5.128, 7.556, 18.666], [2.39, 4.994, 19.032], [1.868, 5.025, 22.763], [5.122, 2.086, 16.867], [1.111, 3.768, 17.028], [7.44, 2.712, 12.505], [8.18, 6.074, 18.047], [3.145, 7.941, 19.111], [8.696, 5.238, 20.995], [7.194, 10.277, 13.134], [0.622, 3.364, 18.913], [4.872, 1.57, 13.59], [1.017, 6.837, 18.737], [2.999, 5.17, 21.055], [0.488, 3.382, 22.435], [4.502, 6.568, 16.826], [8.358, 8.537, 21.4], [9.872, 1.417, 22.722], [2.976, 7.838, 15.702], [10.074, 5.224, 19.196], [2.0, 1.715, 19.158], [7.355, 10.331, 21.398], [2.901, 4.719, 17.064], [9.892, 5.208, 22.775], [8.859, 1.642, 14.693], [5.372, 8.386, 20.617], [7.748, 10.472, 18.893], [9.869, 1.786, 19.207], [3.918, 6.761, 22.115], [4.284, 0.018, 21.302], [6.232, 0.62, 15.956], [5.314, 9.517, 18.265], [5.677, 5.022, 15.731], [5.163, 1.765, 18.88], [7.583, 4.503, 19.202], [0.664, 10.267, 22.328], [9.449, 4.113, 14.792], [9.51, 3.517, 10.93], [4.234, 10.212, 13.759], [3.303, 9.913, 15.741], [7.282, 9.7, 17.057], [3.068, 3.736, 12.829], [7.61, 5.268, 16.368], [3.001, 6.493, 14.257], [9.849, 6.739, 17.142]]}, "structure_after_r2SCAN": {"cell_angstrom": [10.5, 10.5, 28.0], "elements": "O O Si Si Si O O O Si O O Si O O Si O Si O Si Si O O O O O Si O Si O O O O Si O Si Si O O Si O O O O Si O O O O O O Si O O Si O O O O O O Si O Si O Si Si O O O Si Si O O O O O O O Hf O O Hf O Hf O Hf Hf O Hf O Hf Hf O O Hf O O O Hf O O O O O O Hf O O Hf O O Hf O O Hf O Hf O Hf O Hf Hf Hf O Hf O Hf O O O Hf O O O O O O O O O Hf O O Hf Ba O In O In Ba O O O", "tags": "111000111001100110111010000111100000001000100111101011110011111010111000221111211121221112211211222122211221112111112111122122111212121122111112111111111", "positions_angstrom": [[4.14, 8.282, 9.628], [9.911, 1.227, 9.914], [0.731, 6.42, 11.006], [5.177, 0.056, 6.86], [10.236, 8.836, 7.246], [8.065, 0.122, 8.559], [5.755, 5.913, 13.621], [1.416, 10.227, 10.392], [8.2, 3.837, 11.228], [1.141, 4.42, 7.64], [4.697, 5.555, 5.679], [0.142, 2.307, 10.872], [2.04, 1.628, 14.279], [2.021, 5.082, 5.275], [1.091, 3.98, 6.073], [1.543, 7.805, 11.321], [4.474, 6.836, 13.376], [6.965, 6.523, 6.823], [9.251, 10.299, 9.599], [6.494, 5.274, 9.321], [0.906, 6.14, 9.382], [5.476, 10.496, 8.423], [7.685, 6.434, 9.156], [4.266, 1.364, 6.461], [8.49, 2.088, 6.83], [3.159, 6.142, 5.805], [2.283, 10.496, 5.489], [4.798, 9.811, 9.746], [1.1, 5.257, 12.047], [1.712, 2.338, 10.272], [5.575, 6.098, 10.313], [9.384, 10.019, 6.45], [2.674, 8.983, 6.003], [4.204, 9.258, 6.581], [2.622, 1.268, 6.473], [8.585, 3.684, 6.486], [8.774, 4.814, 7.667], [2.877, 6.382, 7.392], [2.255, 0.895, 9.667], [6.706, 0.15, 6.254], [2.934, 7.616, 5.121], [1.292, 8.655, 6.835], [1.228, 0.674, 16.431], [8.154, 0.487, 6.981], [1.854, 2.555, 5.895], [8.548, 9.753, 10.93], [3.245, 5.512, 9.646], [9.328, 9.791, 15.261], [7.132, 3.979, 10.02], [9.471, 7.399, 7.053], [8.614, 6.738, 12.229], [7.084, 4.106, 5.896], [7.386, 7.792, 12.121], [2.634, 1.041, 15.68], [5.855, 9.671, 10.969], [3.871, 6.801, 11.897], [10.009, 3.853, 5.64], [5.543, 4.683, 8.043], [0.255, 9.677, 12.76], [9.672, 6.924, 11.054], [7.252, 9.374, 11.789], [9.36, 6.901, 13.67], [1.548, 9.346, 11.781], [2.164, 1.002, 8.033], [4.117, 6.758, 10.302], [2.068, 5.464, 8.456], [0.292, 1.992, 12.432], [3.779, 0.541, 10.107], [8.157, 5.168, 12.19], [8.352, 6.4, 7.685], [6.032, 5.204, 6.569], [10.206, 9.215, 8.826], [9.818, 3.74, 20.758], [2.312, 10.601, 20.139], [5.782, 4.379, 17.366], [6.813, 3.406, 14.98], [4.769, 8.343, 13.949], [2.241, 7.007, 16.624], [3.755, 9.001, 20.587], [7.368, 7.85, 17.077], [7.944, 7.361, 19.762], [10.263, 8.139, 14.949], [10.397, 9.084, 22.402], [6.3, 4.083, 19.39], [2.343, 2.006, 22.064], [3.524, 1.964, 20.401], [10.693, 0.71, 14.082], [5.415, 6.127, 19.539], [7.185, 1.762, 13.859], [4.572, 3.783, 20.553], [9.13, 1.821, 20.553], [0.972, 0.547, 18.515], [1.561, 8.776, 14.802], [7.254, 5.157, 21.298], [6.439, 0.483, 19.441], [3.549, 2.06, 16.464], [10.209, 7.434, 20.516], [7.656, 8.147, 22.329], [6.38, 7.021, 21.377], [0.825, 9.095, 18.263], [10.323, 10.576, 20.262], [1.948, 3.956, 20.264], [2.424, 9.052, 22.217], [7.308, 2.492, 20.112], [2.922, 9.775, 12.444], [1.069, 7.327, 21.977], [2.166, 7.216, 20.279], [4.415, 4.144, 15.294], [5.582, 7.865, 18.236], [2.866, 5.311, 18.492], [2.336, 5.431, 22.287], [5.43, 2.499, 16.477], [1.485, 4.216, 16.478], [7.784, 2.618, 12.156], [8.637, 6.388, 17.562], [3.62, 8.36, 18.638], [9.163, 5.644, 20.518], [7.027, 10.251, 13.127], [1.102, 3.78, 18.403], [5.128, 1.801, 13.382], [1.356, 7.275, 18.364], [3.466, 5.577, 20.578], [0.955, 3.789, 21.958], [4.863, 6.822, 16.499], [8.826, 8.944, 20.924], [10.339, 1.824, 22.246], [3.323, 8.25, 15.491], [10.522, 5.621, 18.713], [2.369, 2.097, 18.696], [7.822, 10.737, 20.922], [3.253, 5.246, 16.504], [10.359, 5.615, 22.298], [9.158, 1.828, 14.503], [5.84, 8.792, 20.14], [8.254, 10.705, 18.463], [10.277, 2.23, 18.706], [4.385, 7.167, 21.639], [4.751, 0.425, 20.825], [6.559, 0.964, 15.717], [5.798, 9.83, 17.814], [6.247, 5.257, 15.449], [5.456, 2.108, 18.518], [8.09, 4.889, 18.803], [1.131, 10.674, 21.852], [10.084, 4.296, 14.243], [9.719, 3.636, 10.666], [4.628, 10.365, 13.319], [3.64, 10.268, 15.388], [7.683, 9.982, 16.643], [3.274, 3.563, 12.753], [8.191, 5.463, 15.925], [3.254, 6.404, 14.398], [10.222, 7.252, 16.707]]}, "run_times": ["melt and quench of 2 cells with the learned potential PET-MAD, 64 runs (153 atoms): 2,117 to 4,718 s each on 4 vCPUs (AMD EPYC, Intel Xeon).", "r²SCAN relaxation, 128 runs (153 atoms): 93 to 873 s each on 16 vCPUs (AMD EPYC, Intel Xeon).", "HSE06 single point, 4 runs (153 atoms): 339 to 853 s each on 16 vCPUs (AMD EPYC, Intel Xeon)."]}